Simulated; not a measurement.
{"formula": "Sc2Co3Zn", "space_group": "P6_3/mmc", "property": "orbital make-up of the electronic states", "method": {"name": "r²SCAN, with Löwdin's projections of the states", "program": "our DFT code", "known_error": "In our tests on 61 crystals, our DFT code and VASP agreed within 0.05 eV on a centre and 1 point on a share nine times in ten, but another choice of orbitals often changes a share by 10 to 60% of itself, and typically moves a centre by 0.1 eV, or by 0.3 for an early metal's d and 0.7 for a metal's p."}, "notes": ["Our DFT code projects the states on free atoms' orbitals, made orthogonal by Löwdin's method, and our own script averages over energy, so counts and shares are approximate.", "A shell's centre is the mean energy of the middle 80% of its filled states, over all its element's atoms, and its marks are the means around their 10% and 90% points. Its count includes its share of the bonds, so a formally empty shell has one too.", "In our tests against measurement (in arXiv:1505.05245 and arXiv:2007.11150), r²SCAN put the d states of Zn and Cd 1.6 to 3.2 eV too high.", "Energies are from the Fermi level, and states are counted down to −12 eV, or −17 for Sc 3d and Zn 3d. A shell may have gaps between its marks, so its centre is a mean and needn't be a level. Weight in a distant band can pull a mark far out, and the centre too.", "Densities of states are of both spins, and are converged to about 5%, except beside narrow peaks and in dips. Those at the Fermi level are averaged over about 0.1 eV, so beside a steep edge they take in its tail.", "The rest of the states lies in shells that aren't named, such as most elements' outer s, or in no orbital, as between the atoms. Most metals' empty p shells aren't projected on, so their neighbours' counts and shares take in part of that weight.", "The d shell of Sc is wide enough to take in part of the neighbours' states, so its weight in the filled states and at the Fermi level can be too high.", "The remaining notes are on the crystal's structure and ground state.", "r²SCAN can give a metal moments that are too large, or that the real one lacks, and can choose the wrong order."], "structure": {"cell": {"a": 4.903, "c": 8.301}, "sites": [["Sc", "4f", "1/3", "2/3", 0.0708], ["Co", "6h", 0.8289, 0.6578, 0.25], ["Zn", "2a", 0, 0, 0]], "relaxed_in": "r²SCAN", "starting_structure": "a calculated one from the Alexandria database"}, "values": {"filled_shells": {"Sc 3d": {"electrons_per_atom": 2.0, "centre_eV": -2.06, "lower_mark_eV": -4.7, "upper_mark_eV": -0.4}, "Co 3d": {"electrons_per_atom": 7.8, "centre_eV": -2.58, "lower_mark_eV": -4.1, "upper_mark_eV": -1.2}, "Zn 3d": {"electrons_per_atom": 9.9, "centre_eV": -7.51, "lower_mark_eV": -7.6, "upper_mark_eV": -7.4}}, "states_at_the_fermi_level_per_eV_per_atom": 0.55, "mean_states_per_eV_per_atom_in_ranges_from_the_fermi_level": {"−1.5 to 0 eV": 0.74, "−0.3 to 0 eV": 0.56, "0 to 0.3 eV": 0.8, "0 to 1.5 eV": 1.16}, "shares_at_the_fermi_level_percent": {"Co 3d": 38, "Sc 3d": 37, "the rest": 24}, "states_at_the_fermi_level_per_eV_per_atom_of_its_element": {"Sc 3d": 0.61, "Co 3d": 0.42, "Zn 3d": 0.012}}, "ground_state": {"method": "r²SCAN", "program": "our DFT code", "energy_above_hull_meV_per_atom": 0, "magnetic_order": "ferromagnetic"}, "notes_on_the_results": {"notes": ["Within 1.5 eV of the Fermi level the density of states, per eV and atom and averaged over about 0.1 eV, is highest (1.65) at +1.15 eV. Within 1.5 eV of the Fermi level it is lowest (0.46) at −0.45 eV."]}, "run_times": {"this_property": ["Our DFT code, r²SCAN single point with density of states (12 atoms, 405 k-points, 2,048-point k-mesh for the density of states, spin-polarised): 49 s on 16 vCPUs (AMD EPYC)."]}}